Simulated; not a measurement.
{"formula": "YNi2Ga3", "space_group": "P6/mmm", "property": "plasma frequency and Fermi velocity", "method": {"name": "r²SCAN", "program": "The DFT code and BoltzTraP2 26.3.1", "known_error": "In our tests on 28 metals, its plasma frequencies missed the measured ones by 13% in the median and were mostly too high, most of all in the magnets Fe and FeSn, at 1.7 and 2.6 times the measured."}, "notes": ["BoltzTraP2 interpolated the bands from 459 irreducible k-points. The sums over the Fermi surface are at 300 K, without spin–orbit coupling. The plasma frequency is Drude's, unscreened. All electrons are taken to have one mean free path λ, which isn't calculated. Correlations that make electrons heavier are left out."], "values": {"plasma_frequency_eV": 3.77, "rms_fermi_velocity_1e5_m_per_s": 4.47, "resistivity_times_mean_free_path_1e-16_ohm_m2": 17.3, "lowest_plasma_frequency_eV": 3.57, "highest_plasma_frequency_eV": 4.15, "resistivity_times_mean_free_path_along_best_axis_1e-16_ohm_m2": 15.5, "resistivity_times_mean_free_path_along_worst_axis_1e-16_ohm_m2": 18.4}, "structure": {"cell": {"a": 8.934, "c": 4.024}, "sites": [["Y", "1a", 0, 0, 0], ["Y", "2d", "1/3", "2/3", 0.5], ["Ni", "6l", 0.1827, 0.3654, 0], ["Ga", "3f", 0.5, 0, 0], ["Ga", "6k", 0.2921, 0, 0.5]], "relaxed_in": "r²SCAN", "starting_structure": "a calculated one from the Open Quantum Materials Database"}, "ground_state": {"method": "r²SCAN", "program": "dft", "energy_above_hull_meV_per_atom": 8, "magnetic_order": "none"}, "notes_on_the_results": {"notes": ["The plasma frequency is 3.57 eV in the ab plane and 4.15 along c, with a root mean square of 3.77. On their own k-mesh, these sums have 0.42 states per eV and atom at the Fermi level.", "The resistivity times λ is 18.4 × 10⁻¹⁶ Ω m² in the ab plane and 15.5 along c, with a harmonic mean of 17.3."]}, "run_times": {"this_property": ["r²SCAN single point with band energies, 7 runs (18 atoms, 250 k-points): from 21 s (bands at 90 k-points) to 92 s (bands at 320 k-points) on 16 vCPUs (Intel Xeon), summing to 5.9 min.", "BoltzTraP2, band interpolation and Boltzmann transport, 4 runs (18 atoms, 10 bands): from 4 s (42 irreducible k-points) to 6 s (459 irreducible k-points) on 4 vCPUs (Intel Xeon), summing to 19 s.", "Together these used 96 vCPU-minutes."]}}